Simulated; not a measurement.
{"formula": "BaRh", "space_group": "Pnma", "property": "plasma frequency and Fermi velocity", "method": {"name": "r²SCAN", "program": "The DFT code and BoltzTraP2 26.3.1", "known_error": "In our tests on 28 metals, its plasma frequencies missed the measured ones by 13% in the median and were mostly too high, most of all in the magnets Fe and FeSn, at 1.7 and 2.6 times the measured."}, "notes": ["BoltzTraP2 interpolated the bands from 6996 irreducible k-points. The sums over the Fermi surface are at 300 K, without spin–orbit coupling. The plasma frequency is Drude's, unscreened. All electrons are taken to have one mean free path λ, which isn't calculated. Correlations that make electrons heavier are left out."], "values": {"plasma_frequency_eV": 1.78, "rms_fermi_velocity_1e5_m_per_s": 2.9, "resistivity_times_mean_free_path_1e-16_ohm_m2": 51.7, "lowest_plasma_frequency_eV": 0.71, "highest_plasma_frequency_eV": 2.84, "resistivity_times_mean_free_path_along_best_axis_1e-16_ohm_m2": 21.8, "resistivity_times_mean_free_path_along_worst_axis_1e-16_ohm_m2": 295}, "structure": {"cell": {"a": 8.886, "b": 4.67, "c": 5.803}, "sites": [["Ba", "4c", 0.177, 0.25, 0.0691], ["Rh", "4c", 0.0186, 0.25, 0.555]], "relaxed_in": "r²SCAN", "starting_structure": "a calculated one from the Alexandria database"}, "ground_state": {"method": "r²SCAN", "program": "dft", "energy_above_hull_meV_per_atom": 0, "magnetic_order": "none"}, "notes_on_the_results": {"notes": ["The plasma frequency is 2.84 eV along b, 0.97 along a and 0.71 along c, with a root mean square of 1.78. On their own k-mesh, these sums have 0.43 states per eV and atom at the Fermi level.", "The resistivity times λ is 21.8 × 10⁻¹⁶ Ω m² along b, 115 along a and 295 along c, with a harmonic mean of 51.7."]}, "run_times": {"this_property": ["r²SCAN single point with band energies (8 atoms, 180 k-points, bands at 69 k-points): 61 s on 4 vCPUs (Intel Xeon).", "r²SCAN single point with band energies, 15 runs (8 atoms, 180 k-points): from 10 s (bands at 150 k-points) to 71 s (bands at 1,399 k-points) on 16 vCPUs (Intel Xeon), summing to 8.9 min.", "BoltzTraP2, band interpolation and Boltzmann transport, 5 runs (8 atoms, 6 bands): from 2 s (69 irreducible k-points) to 36 s (2,592 irreducible k-points) on 4 vCPUs (AMD EPYC), summing to 47 s.", "BoltzTraP2, band interpolation and Boltzmann transport (8 atoms, 6 bands, 6,996 irreducible k-points): 3.2 min on 32 vCPUs (AMD EPYC).", "Together these used 4.2 vCPU-hours."]}}